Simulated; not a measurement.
{"step": "Ru(PhEt)(chd)* → Ru(chd)* + PhEt*", "covered_by": "H*, 16 in the cell, or 10.1 a nm²", "abbreviations": {"PhEt": "ethylbenzene, C8H10", "chd": "1,3-cyclohexadiene, C6H8"}, "face": "Ru(0001)", "about": "Part of a network of reactions for the thermal atomic layer deposition of Ru on itself. The slab was cut from the crystal at rev-vdW-DF2's lattice (a = 2.711, c = 4.276 Å), and is 6.4 Å thick, with its lowest 50% of atoms held. In rev-vdW-DF2's tests of this slab with Cl, CO and an adatom, a finer k-mesh than the energies' moved an energy of adsorption by up to 0.01 eV (0.5%), a wider cell (where the site was the same) by 0.01 eV (0.6%), and more held layers by 0.07 eV (3.3%), where the percentages are of those energies' mean size.", "method": "Plane-wave PAW DFT in our DFT code. rev-vdW-DF2 made the structures and vibrations, from starts that learned potentials proposed, and r²SCAN+rVV10, optB88-vdW and RPBE are single points on those structures. optB88-vdW is close kin to rev-vdW-DF2, so their agreement shows little. RPBE has no dispersion, so it binds large fragments too weakly, to the slab and to each other. A star marks what is adsorbed. Energies are electronic, with no zero-point energy unless they say so. PET-MAD ran with D3 dispersion. The slab is Ru100, with its lowest 50 atoms held, in a cell of 1.59 nm² by 27.5 Å, with a dipole correction. Its k-mesh is 2×2 shifted for structures and 3×3 shifted for energies, which are extrapolated from a Gaussian smearing of 0.2 eV. Each energy had a search for lower electronic states. rev-vdW-DF2's also tested for a magnet, and the other methods have spin only where it found one. In a bond or a structure the slab's atoms are marked (s) and the layer's (l), and z is from the slab's highest atom under the layer alone. Atoms count as bonded within 1.22 times the sum of their covalent radii plus 0.1 Å, and hollows of different stacking aren't told apart. Wavenumbers are with the slab held still, so by the reduced mass the stretch of a bond to one of its atoms is too low, by up to about half where that atom is much the lighter. The layer is held still too, so the stretch of a heavy atom's bond to one of its light atoms can be several times too low. The layer's copies are spectators, and whatever the equation names is added to them. Every structure has that same count, which stay whole on the slab but are arranged anew, and its energy is taken against the layer alone, as its own search arranged it, which needn't be the lowest way. What is added can squeeze the spectators into the rest of a small cell, which can cost more than on a wide face at this coverage. Only a metal atom that is added, bare or in a complex, may bond to spectators, and not if one of its ligands is their like. Any other bond to one counts as another species, and so as another step. Whether such a layer would form, or last at a process's temperature, isn't tested here. Each reactant and product is at its lowest found, in a cell of its own with the whole layer. But Ru(PhEt)(chd)* was sought by landing the free molecule, so a lower form may lie behind a barrier. A path may pass through such a form, and the values still count from the given one.", "the_layer_alone_in_rev-vdW-DF2": {"copies_by_their_bonds": {"H to 3 Ru": 16}}, "search": "The learned potential PET-MAD began 32 scans, tried tops in 48 further arrangements of the spectators, and refined the lowest. DFT tried 4 of its lowest paths, and a lower one may exist. Moves between sites, of the spectators too, are taken to be faster than the step.", "known_errors": ["Against 15 barriers of small molecules on Ru, Rh, Ir and NiAl, derived from measurements (three are those of functionals that match molecular beams, one of them RPBE), the mean absolute error was 0.41 eV (46% of the mean size) in rev-vdW-DF2, 0.50 (55%) in r²SCAN+rVV10, 0.35 (39%) in optB88-vdW and 0.16 (18%) in RPBE. On average rev-vdW-DF2 put the 7 from the gas 0.56 eV (77%) too low, the 5 splittings on the surface 0.29 eV (31%) too low and the 3 recombinations 0.28 eV (22%) too high. In rev-vdW-DF2, 29 differences between them of over 0.2 eV (0.87 on average) were 58% off, and 86% had the right sign. So rev-vdW-DF2 missed our pass mark (0.2 eV and 25%, with differences under 50% off and 85% right in sign). RPBE met it. Trends between faces are barely tested. No measured case had a halogen, a precursor or a large ligand, or was on Mo or a silicide.", "In all 26 whole reactions that were checked against tabulated enthalpies (of metal halides, carbonyls and RuO₄), all four methods put the way from the gaseous precursor to the film too far uphill, by a mean 1.6 to 1.9 eV a molecule (47% to 57% of the mean size). Their spread doesn't show this error, and how it's shared among the steps is unknown.", "That check is of clean faces. Among spectators only two values were checked, water's binding among O on Ru and CO's barrier to burning among O on Rh (with 0.44 of a layer, against the measured 0.5), and the mean absolute error was 0.18 eV (20% of the mean size) in rev-vdW-DF2, 0.33 (37%) in r²SCAN+rVV10, 0.18 (21%) in optB88-vdW and 0.27 (30%) in RPBE. These are too few for a pass.", "A lower arrangement may exist. A fragment that is no step's reactant has seldom had such a start.", "Of 161 random states and tops on covered faces, a search twice as long from another seed found one lower by over 0.1 eV for 29 (18%), by 1.12 eV at most, and only a higher one for 25. It found one for 1 of the 2 that had none.", "In 14 random cases with no spin in the narrower cells, VASP's r²SCAN+rVV10 gave the saddles' heights over their two ends within 0.008 eV of this program's on average (1.0% of their mean size), and 0.04 eV at worst."], "outcome": "On the lowest proposed path DFT couldn't converge this step's saddle, so the barrier is only an estimate, which may be too high or too low. The top is no stationary point: DFT relaxed it with its reacting coordinates held where PET-MAD's path was highest, and with springs on any other bond within the adsorbate that was about to part. Its distances from the slab were held too, as a first relaxation slid away from that point or was otherwise unsound. ", "in_rev-vdW-DF2": {"apart": {"Ru(PhEt)(chd)*": "C to 1 Ru (×4)"}, "at_the_top": {"bonds_to_the_slab_Å": {"C9–Ru(s)": [2.3], "C10–Ru(s)": [2.3], "C12–Ru(s)": [2.21], "C14–Ru(s)": [2.45], "H15–Ru(s)": [1.94], "C16–Ru(s)": [2.27], "C18–Ru(s)": [2.25]}, "own_bonds_Å": {"C2–C6": 1.52, "C6–C9": 1.53, "C9–C10": 1.46, "C10–C12": 1.44, "Ru1–C14": 2.14, "C12–C14": 1.46, "Ru1–H15": 1.92, "C14–H15": 1.22, "C14–C16": 1.45, "C9–C18": 1.47, "C16–C18": 1.43, "Ru1–C20": 2.11, "Ru1–C22": 2.1, "C20–C22": 1.43, "Ru1–C24": 2.1, "C22–C24": 1.45, "C24–C26": 1.52, "C26–C29": 1.54, "Ru1–C32": 2.12, "C20–C32": 1.45, "C29–C32": 1.52}, "bader_charge_e": -0.19, "bader_charges_e": {"Ru1": 0.5, "C2": 0.02, "C6": 0.05, "C9": -0.08, "C10": -0.1, "C12": -0.14, "C14": -0.25, "C16": -0.1, "C18": -0.11, "C20": -0.12, "C22": -0.11, "C24": -0.08, "C26": 0.04, "C29": 0.04, "C32": -0.08}, "work_function_eV": {"the_layer_alone": 5.28, "with_it": 4.08}, "wavenumbers_cm-1": "23i 28 35 57 63 81 91 114 129 135 145 162 211 232 246 263 314 330 399 404 418 430 443 468 500 514 546 568 590 598 702 751 753 763 783 786 805 827 833 852 855 868 872 881 901 946 960 979 983 993 996 1034 1043 1068 1069 1090 1105 1109 1156 1213 1215 1226 1236 1244 1269 1285 1305 1313 1322 1353 1358 1360 1365 1379 1389 1402 1416 1418 1425 1431 1442 1717 2863 2897 2899 2910 2921 2963 2972 2974 2974 3007 3014 3019 3021 3060 3062 3068 3081", "to_the_nearest_spectators_Å": ["H31–H(l) 2.13", "H27–H(l) 2.30", "H5–H(l) 2.38"]}}, "notes": ["The clean face's top is no saddle.", "In RPBE the reactant lies above the free molecule at this structure, so barriers and rates from that state mean little there."], "doubts": ["The barrier to getting through the layer from the gas has no estimate here, and may be what limits this step."], "run_times": ["a search for a fragment's layers with the learned potential PET-MAD (138 atoms): 2,236 s on 16 vCPUs (AMD EPYC).", "anneals by molecular dynamics, and relaxations with a learned potential, and not DFT (116 atoms): 110 s on one shared H100.", "relaxations with a learned potential, and not DFT (116 atoms): 1 s on one shared H100.", "rev-vdW-DF2 relaxation of a slab in our DFT code, 5 runs (116 atoms): 65 to 130 s each on 16 vCPUs (AMD EPYC, Intel Xeon).", "rev-vdW-DF2 single point on a slab in our DFT code, with a search for lower electronic states, 4 runs (116 to 149 atoms): 39 to 1,467 s each on 16 vCPUs (AMD EPYC).", "a search for a fragment's poses with the learned potential PET-MAD (133 atoms): 677 s on 16 vCPUs (AMD EPYC).", "a search for a step's saddles with the learned potential PET-MAD, 2 runs (133 to 149 atoms): 4,026 to 4,969 s each on 16 vCPUs (AMD EPYC).", "a search for a fragment's poses among spectators with the learned potential PET-MAD (149 atoms): 552 s on 16 vCPUs (AMD EPYC).", "rev-vdW-DF2 search for a saddle and its ends in our DFT code, with the learned potential PET-MAD choosing the steps (149 atoms): 11,833 s on 16 vCPUs (AMD EPYC).", "r²SCAN+rVV10 single point on a slab in our DFT code, with a search for lower electronic states, 2 runs (116 to 149 atoms): 326 to 742 s each on 16 vCPUs (AMD EPYC).", "optB88-vdW single point on a slab in our DFT code, with a search for lower electronic states, 2 runs (116 to 149 atoms): 128 to 216 s each on 16 vCPUs (AMD EPYC).", "RPBE single point on a slab in our DFT code, with a search for lower electronic states, 2 runs (116 to 149 atoms): 71 to 182 s each on 16 vCPUs (AMD EPYC).", "rev-vdW-DF2 relaxation of a held top in our DFT code, with the learned potential PET-MAD choosing the steps (149 atoms): 217 s on 16 vCPUs (AMD EPYC).", "rev-vdW-DF2 force constants of an adsorbate by finite differences in our DFT code, 6 runs (149 atoms): 1,708 to 2,703 s each on 16 vCPUs (AMD EPYC)."]}